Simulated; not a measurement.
{"formula": "Y2Si2O7", "space_group": "P2_1/c", "property": "point defect", "of": {"defect": "Cl on O's site", "site": ["O", "4e", 0.2946, 0.5513, 0.135]}, "method": {"name": "r²SCAN supercell at one k-point, searched from several starting structures in PBEsol, relaxed in VASP, given its energies by single points in our DFT code, corrected for its size, and set against HSE06's band edges", "program": "VASP 6.6.1 for the supercells' structures, with our DFT code for their energies, our DFT code for the band edges and the permittivity, and pydefect 0.10.1 for the correction", "known_error": "Twenty donors' levels were 0.15 eV from measured ones on average, but the seven deeper than 0.1 eV were 0.4 off and the worst 1.4; formation energies were 0.5 eV off for Schottky and Frenkel pairs, nearly all in halides, and a like calculation of neutral oxygen vacancies was 0.8 eV off. All those tests but the oxygen vacancies' had VASP's energies for the supercells, and not our DFT code's. The cells weren't relaxed again in our DFT code, which would usually change the energies only slightly."}, "notes": ["The remaining notes are on the crystal's structure and ground state.", "The gap in r²SCAN is typically 20 to 30% too narrow, by our tests."], "caution": "Some of these results are doubtful; see the notes after them.", "values": {"host_band_gap_eV": 6.73, "stable_charges": [1, -1], "transition_levels": [{"charges": "+1/-1", "above_valence_band_eV": 5.22, "below_conduction_band_eV": 1.5}], "formation_energy_with_fermi_level_at_valence_band_top_eV": {"+1": -2.64, "0": 3.13, "-1": 7.8}, "formation_energy_with_fermi_level_in_mid_gap_eV": 0.72, "growth_for_these_energies": {"favours_the_defect": "most", "chemical_potentials_from_elements_at_0_K_eV": {"Cl": -2.63, "O": -4.53}, "in_equilibrium_with": ["elemental Si", "solid SiO₂ from the Materials Project", "solid Y₃Si₂O₈Cl from the Materials Project"]}}, "structure": {"cell": {"a": 4.701, "b": 10.852, "c": 5.595, "beta": 96.09}, "sites": [["Y", "4e", 0.388, 0.1507, 0.5927], ["Si", "4e", 0.1405, 0.6118, 0.3566], ["O", "2a", 0, 0, 0], ["O", "4e", 0.1178, 0.2019, 0.2512], ["O", "4e", 0.2946, 0.5513, 0.135], ["O", "4e", 0.3771, 0.6823, 0.5399]], "relaxed_in": "r²SCAN", "starting_structure": "a calculated one from the Materials Project"}, "ground_state": {"method": "r²SCAN", "program": "our DFT code", "energy_above_hull_meV_per_atom": 0, "magnetic_order": "none"}, "notes_on_the_results": {"notes": ["Charges from +1 to −1 were calculated, in a supercell of 88 atoms whose images lie 10.4 Å apart. There, at one mean-value k-point, away from Γ, VASP relaxed ten defect structures with PBEsol, and then, with r²SCAN, the best at each charge that the defect held. A relaxation stops, often at its first step in the second functional, once it is predicted to gain under 4 meV more in the first or 8 meV in the second, and that gain is counted. One that runs out of steps may have up to 50 meV left. The size correction (after Kumagai and Oba) uses a static permittivity of 8.5 to 10.3 by axis. Of three sites it is on the one that is lowest at a charge of +1, by 0.80 and 1.09 eV in PBEsol. Its other charges were started only there, and on another site its levels may differ. Of the four sites that O has, only three were calculated.", "Aligned by the mean electrostatic potential, HSE06's valence-band top lies 0.81 eV below r²SCAN's, and its conduction-band bottom 0.30 eV above r²SCAN's, whose gap is 5.61 eV with the supercell's settings. Unless it is said below, a deep level stays put while those edges move, so its depth changes by that edge's shift.", "The formation energies and levels are from single points in our DFT code with r²SCAN, at the same k-point, on the structures that VASP relaxed: the perfect cell's and the defect's at charges of +1, 0 and −1. The elements' energies are our DFT code's too, as the chemical potentials are. The structures, the spins and the orbitals that decide which states count are VASP's. So are r²SCAN's own gap and band edges above.", "The level (+1/−1) takes more than one electron at once (negative U), and there the charge 0 lies 0.55 eV higher.", "At a charge of +1, it has 3 Y at 2.58 to 2.97 Å, 5 O at 2.82 to 3.07 Å and 1 Si at 2.89 Å, where O had 1 Si at 1.64 Å, 2 Y at 2.25 to 2.33 Å and 4 O at 2.66 to 2.97 Å, and lies 0.5 Å off the site, and one Si atom has moved 1.3 Å away from the defect's site. At a charge of −1, it has 3 Y at 2.60 to 2.80 Å, 8 O at 2.82 to 3.15 Å and 1 Si at 3.15 Å, where O had 1 Si at 1.64 Å, 2 Y at 2.25 to 2.33 Å and 4 O at 2.65 to 2.97 Å (of which 1 Si is now 3.18 Å away), and lies 0.9 Å off the site, and one Si atom has moved 1.1 Å away from the defect's site.", "At a charge of −1 at least one starting structure didn't settle, or rearranged the whole cell, and is left out.", "Cl₂ and O₂ are taken as no richer than at 1000 K and 1 bar, and all else is at 0 K. With the Fermi level less than 2.64 eV above the valence-band top its energy is below zero, so it would form until it had pushed the Fermi level back.", "Only the nearest neighbours are listed, so longer bonds may be left out. HSE06 often makes so wide a gap too narrow, by a few tenths of an eV or, in the widest, by over 2 eV, so levels may lie further from one edge or both than is given, and one just inside the true gap may be missed. The edges' error also passes into the formation energies of charged states, and of those with a shallow or localised carrier.", "Another form of this crystal is 1 meV per atom lower, so this one may be unstable to a distortion that this supercell can't hold."]}, "run_times": {"this_property": ["Our DFT code, r²SCAN single point, 5 runs: from 12 s (22 atoms, 40 k-points) to 1.7 min (88 atoms, 1 k-point, spin-polarised) on 4 vCPUs (Intel Xeon), summing to 4.2 min.", "Our DFT code, HSE06 single point with band energies (22 atoms, 20 k-points, bands at 3 k-points): 71 s on 16 vCPUs (AMD EPYC).", "Our DFT code, r²SCAN single point with band energies (22 atoms, 72 k-points, bands at 4 k-points): 15 s on 4 vCPUs (AMD EPYC).", "Our DFT code, r²SCAN DFPT Γ-point phonons, permittivity and Born charges with their ground state (22 atoms, 40 k-points, further k-points of its own for the field's response): 2.4 min on 4 vCPUs (Intel Xeon 6975P-C).", "pydefect, finite-size charge corrections, 9 runs: 2 to 3 s each on 4 vCPUs, summing to 21 s.", "Its runs, timed or not, include those on the perfect crystal, and any on an element, but not those behind its hull of competing phases."]}}